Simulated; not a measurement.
{"formula": "Mg3Ir", "space_group": "P6_3/mmc", "property": "phonon spectrum", "method": {"name": "harmonic phonons by finite displacements in r²SCAN", "program": "Our DFT code for the forces and phonopy 4.13 for the interpolation, with our own scripts for the force constants and sums", "known_error": "In our tests of r²SCAN, 11 of 136 crystals with a measured structure had an imaginary mode, and in 7 crystals whose lowest mode was at 20i to 73i cm⁻¹, VASP's lay within 9 cm⁻¹ of it."}, "notes": ["The force constants are from frozen waves at 8 distinct wavevectors, on a superlattice that is at least 16 Å across. The softest waves were calculated again with more k-points.", "The electrons are smeared by 0.15 eV, which weakens any anomaly that comes from the Fermi surface.", "The zone's boundary is listed only where a wave doubles the cell.", "In a metal an imaginary mode can depend on the functional: in our test on a compound without moments, one of about 70i cm⁻¹ in r²SCAN was a real 75 in PBEsol.", "The k-points can move a metal's low modes far: in our tests a denser mesh raised one by half in one metal, and made a large imaginary one real in another.", "A negative frequency is an imaginary one.", "Wavevectors q are in the reciprocal axes of the conventional cell.", "The values leave out spin–orbit coupling.", "The remaining notes are on the crystal's structure and ground state.", "A real form can lie above another if it is made at high pressure or temperature. DFT can also misrank two forms, as r²SCAN puts rutile above anatase, and hcp Co above bcc."], "caution": "Some of these results are doubtful; see the notes after them.", "structure": {"cell": {"a": 4.551, "c": 8.207}, "sites": [["Mg", "2b", 0, 0, 0.25], ["Mg", "4f", "1/3", "2/3", 0.5779], ["Ir", "2c", "1/3", "2/3", 0.25]], "relaxed_in": "r²SCAN", "starting_structure": "a calculated one from the Materials Project"}, "values": {"has_imaginary_modes": true, "most_imaginary_frequency_cm-1": -61, "most_imaginary_at": "q = (1/4, 1/4, 0)", "highest_frequency_cm-1": 357, "optical_frequencies_at_gamma_cm-1": [67, 67, 110, 144, 146, 148, 148, 149, 149, 214, 225, 225, 252, 256, 256, 312, 326, 326, 336, 340, 340], "frequencies_at_zone_boundary_cm-1": {"M": [-26, 39, 60, 74, 89, 103, 113, 116, 130, 139, 164, 200, 218, 221, 241, 259, 265, 266, 283, 302, 314, 324, 345, 357], "A": [44, 44, 44, 44, 85, 85, 145, 145, 149, 149, 149, 149, 234, 234, 241, 241, 241, 241, 322, 322, 334, 334, 334, 334], "L": [54, 54, 65, 65, 96, 96, 116, 116, 134, 134, 166, 166, 236, 236, 251, 251, 262, 262, 295, 295, 320, 320, 347, 347]}, "dispersion_cm-1": {"(ζ, 0, 0)": {"ζ = 0": [0, 0, 0, 67, 67, 110, 144, 146, 148, 148, 149, 149, 214, 225, 225, 252, 256, 256, 312, 326, 326, 336, 340, 340], "ζ = 1/8*": [20, 22, 47, 67, 72, 105, 111, 140, 146, 147, 153, 177, 211, 224, 228, 251, 258, 260, 310, 317, 325, 335, 338, 346], "ζ = 1/4": [33, 42, 67, 69, 84, 87, 104, 122, 140, 144, 160, 195, 211, 225, 233, 250, 260, 266, 293, 313, 321, 334, 336, 354], "ζ = 3/8*": [-22, 56, 57, 70, 93, 105, 106, 108, 134, 141, 163, 198, 218, 224, 238, 254, 263, 268, 285, 304, 316, 328, 343, 356], "ζ = 11/24*": [-28, 43, 60, 74, 90, 103, 112, 115, 131, 139, 164, 199, 218, 221, 241, 258, 265, 267, 283, 302, 314, 324, 345, 357], "ζ = 1/2": [-26, 39, 60, 74, 89, 103, 113, 116, 130, 139, 164, 200, 218, 221, 241, 259, 265, 266, 283, 302, 314, 324, 345, 357]}, "(ζ, ζ, 0)": {"ζ = 0": [0, 0, 0, 67, 67, 110, 144, 146, 148, 148, 149, 149, 214, 225, 225, 252, 256, 256, 312, 326, 326, 336, 340, 340], "ζ = 1/6*": [42, 58, 67, 68, 80, 87, 92, 105, 140, 159, 172, 191, 204, 218, 243, 250, 263, 268, 294, 299, 322, 333, 343, 352], "ζ = 1/4": [-61, 59, 65, 79, 80, 101, 104, 108, 135, 157, 183, 188, 200, 204, 251, 257, 260, 280, 287, 288, 317, 332, 347, 353], "ζ = 1/3*": [-87, 67, 67, 88, 88, 106, 107, 112, 136, 168, 168, 183, 183, 211, 251, 251, 267, 285, 286, 286, 323, 323, 351, 351], "ζ = 1/2": [-26, 39, 60, 74, 89, 103, 113, 116, 130, 139, 164, 200, 218, 221, 241, 259, 265, 266, 283, 302, 314, 324, 345, 357]}, "(0, 0, ζ)": {"ζ = 0": [0, 0, 0, 67, 67, 110, 144, 146, 148, 148, 149, 149, 214, 225, 225, 252, 256, 256, 312, 326, 326, 336, 340, 340], "ζ = 1/8*": [11, 11, 25, 66, 66, 109, 144, 146, 148, 148, 149, 149, 216, 226, 226, 250, 255, 255, 312, 327, 327, 335, 339, 339], "ζ = 1/4*": [23, 23, 48, 60, 60, 105, 144, 146, 149, 149, 149, 149, 220, 230, 230, 247, 252, 252, 314, 329, 329, 331, 338, 338], "ζ = 3/8*": [34, 34, 53, 53, 69, 98, 144, 145, 149, 149, 149, 149, 227, 235, 235, 241, 247, 247, 317, 327, 332, 332, 337, 337], "ζ = 1/2": [44, 44, 44, 44, 85, 85, 145, 145, 149, 149, 149, 149, 234, 234, 241, 241, 241, 241, 322, 322, 334, 334, 334, 334]}}, "density_of_states": {"bin_width_cm-1": 20, "percent_of_modes": [0, 2, 5, 8, 8, 8, 3, 7, 5, 3, 5, 4, 9, 6, 6, 4, 9, 7], "percent_imaginary": 1.6}, "mean_frequency_cm-1": null, "zero_point_energy_meV_per_atom": null, "vibrational_entropy_J_per_K_mol_atoms": null, "isochoric_heat_capacity_J_per_K_mol_atoms": null}, "ground_state": {"method": "r²SCAN", "program": "our DFT code", "energy_above_hull_meV_per_atom": 16, "magnetic_order": "none"}, "notes_on_the_results": {"notes": ["There are imaginary modes at 2 of the 8 wavevectors that were calculated. The lowest calculated mode is 61i cm⁻¹ at q = (1/4, 1/4, 0). It has 100% of its kinetic energy on Mg. Mg moves furthest. So the crystal, as calculated, would distort at 0 K, unless zero-point motion prevents it. Heat can make such a structure stable, which harmonic phonons can't show. The interpolation between the waves goes down to 87i cm⁻¹, which may be its own error.", "The sums over the modes don't count as values, since they need every mode to be real. With every imaginary mode, which is 1.6% of all, taken as a real one of the same size, the sums over the zone give a mean frequency of 195 cm⁻¹, a zero-point energy of 36.2 meV per atom, and at 298 K an entropy of 32.1 and a heat capacity of 22.8 J/(K·mol of atoms).", "The dispersion's lines are in the reciprocal axes of the conventional cell, and run from Γ up to the wave that doubles the primitive cell. A point with * is interpolated, which is least sure for the lowest branches, and can make a real mode imaginary. A mode with * that lies below the lowest calculated one may be the interpolation's own error. Here the interpolation may well make the lowest modes too soft.", "The remaining notes are on the crystal's structure and ground state.", "The crystal lies 16 meV per atom above another structure of this formula, one from the Materials Project in space group P6_3cm."]}, "run_times": {"this_property": ["Our DFT code, r²SCAN single point, 2 runs (8 atoms): 21 s (864 k-points) and 33 s (2,048 k-points) on 4 vCPUs (AMD EPYC).", "Our DFT code, r²SCAN single point, 41 runs: from 21 s (8 atoms, 864 k-points) to 3.7 min (32 atoms, 512 k-points) on 16 vCPUs (AMD EPYC), summing to 60 min.", "phonopy, phonon spectrum and thermal properties from given force constants (8 atoms): 2 s on 4 vCPUs (AMD EPYC).", "phonopy, phonon density of states from given force constants (8 atoms): 2 s on 4 vCPUs (AMD EPYC).", "phonopy, phonon dispersion from given force constants (8 atoms): 1 s on 4 vCPUs (AMD EPYC).", "Together these used 16 vCPU-hours."]}}